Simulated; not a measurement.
{"formula": "TlPmMgBr6", "space_group": "P-31c", "property": "relaxed structure and formation energy", "method": {"name": "r²SCAN+rVV10", "program": "our DFT code"}, "notes": ["A learned potential took the relaxation's first steps, and DFT finished it. No distortion of lower symmetry was looked for, except any that an order of spins or orbitals brings, so the crystal may be unstable against one.", "The values with spin–orbit coupling rest on a further run, with no atom moved. All the others leave it out. In our tests on six compounds, our DFT code and VASP differed by 0.01 eV per atom on average in the coupling's effect on the formation energy.", "The hull is built from a list of measured and predicted phases of these elements, in the same method. Most of those were relaxed by a learned potential and then loosely by DFT, which in a few left the potential's cell as it was.", "The density takes Pm's mass number as 145.", "Our list of phases has no other structure of this formula, so none was compared.", "Pm is calculated as trivalent, with its 4f electrons held in the core, so their moment and levels are left out. Its PAW file is pslibrary's, regenerated with an added f projector that was set by agreement with VASP.", "Holding 4f in the core leaves false steps in formation energy from one lanthanide to the next. The energy above the hull mostly cancels these steps. A frozen 4f shell overstates the lanthanides' contraction. In our r²SCAN tests against measured cells, insulators' volumes were typically 2% too large with Pr or Nd and 1 to 2% too small with Dy to Tm, against 0.5% too large with Y, La or Lu.", "Promethium has no stable isotope, so this crystal is radioactive.", "The gap in r²SCAN+rVV10 is usually too narrow, but the 4f levels that are left out, above all Pr's and Tb's, can really lie inside a wide gap, and make the real one narrower still.", "Its values with spin–orbit coupling are our DFT code's without it, plus the changes that VASP finds in r²SCAN, since our DFT code can't add it with our PAW files that hold 4f electrons in the core."], "structure": {"cell": {"a": 7.203, "c": 13.776}, "sites": [["Tl", "2b", 0, 0, 0], ["Pm", "2c", "1/3", "2/3", 0.25], ["Mg", "2d", "2/3", "1/3", 0.25], ["Br", "12i", 0.0199, 0.3829, 0.6342]], "relaxed_in": "r²SCAN+rVV10", "before_relaxation": {"source": "a calculated one from the Alexandria database", "space_group": "P-31c", "cell": {"a": 7.283, "c": 14.493}, "sites": [["Tl", "2b", 0, 0, 0], ["Pm", "2c", "1/3", "2/3", 0.25], ["Mg", "2d", "2/3", "1/3", 0.25], ["Br", "12i", 0.0183, 0.3807, 0.6397]]}}, "values": {"formation_energy_eV_per_atom": -1.702, "energy_above_hull_meV_per_atom": 63, "band_gap_eV": 3.75, "gap_is_direct": true, "least_direct_gap_eV": 3.75, "density_g_per_cm3": 4.58, "volume_Å3_per_atom": 34.39, "magnetic_order_without_4f_moments": "none", "formation_energy_with_spin_orbit_eV_per_atom": -1.681, "band_gap_with_spin_orbit_eV": 3.68, "least_direct_gap_with_spin_orbit_eV": 3.68, "dimensions_of_bonding": 3, "is_polar": false, "nearest_neighbours_Å": {"Mg–Br": 2.68, "Pm–Br": 2.87, "Tl–Br": 3.26}, "neighbours": {"Tl": "6 Br at 3.26 Å [TlBr₆ octahedron]", "Pm": "6 Br at 2.87 Å [PmBr₆ octahedron, angles 80 to 97°]", "Mg": "6 Br at 2.68 Å [MgBr₆ octahedron, angles 86 to 97°]", "Br": "1 Mg at 2.68 Å, 1 Pm at 2.87 Å and 1 Tl at 3.26 Å"}, "lowest_mixture_of_other_formulas": [{"formula": "Tl2PmBr5", "space_group": "Pnma", "share_of_atoms": 0.444, "formation_energy_eV_per_atom": -1.602, "structure_is_from": "Alexandria"}, {"formula": "MgBr2", "space_group": "P-3m1", "share_of_atoms": 0.333, "formation_energy_eV_per_atom": -1.71, "structure_is_from": "the Materials Project"}, {"formula": "PmBr3", "space_group": "Cmcm", "share_of_atoms": 0.222, "formation_energy_eV_per_atom": -2.172, "structure_is_by_analogy": true}], "energy_above_that_mixture_meV_per_atom": 63}, "notes_on_the_results": {"notes": ["Through its 6 Br, Tl shares corners with 6 Pm and 6 Mg. Through its 6 Br, Pm shares edges with 3 Mg, and corners with 6 Tl. Through its 6 Br, Mg shares edges with 3 Pm, and corners with 6 Tl.", "The formation energy is relative to hcp Tl, double hcp Pm, hcp Mg and solid Br₂.", "No moments survive from a start with parallel spins.", "The band gap is direct, at Γ.", "In VASP's r²SCAN, the gap with spin–orbit coupling is 3.74 eV, against 3.80 eV without it."], "on_the_method": {"known_error": "On compounds with a large volume per atom in our tests, it missed measured formation enthalpies by 0.06 eV per atom and volumes by 1.7% on average. Its competing phases and elements may have used any of our builds. Put on one zero, their energies agreed within 0.13 meV per atom in nine of ten, but about one magnetic run in fifty ended in another state."}}, "run_times": {"relaxation_and_ground_state": ["The learned potential PET-OMat, first guess at the structure, which DFT may not use (18 atoms): 7 s on 4 vCPUs (Intel Xeon).", "Our DFT code, r²SCAN+rVV10 single point (18 atoms, 32 k-points, spin-polarised): 33 s on 16 vCPUs (Intel Xeon).", "Our DFT code, r²SCAN+rVV10 relaxation, 2 runs (18 atoms): 10 s (75 k-points, 2 steps) and 14 s (32 k-points, 7 steps) on 16 vCPUs (Intel Xeon).", "Our DFT code, r²SCAN+rVV10 single point with band energies, 2 runs (18 atoms, 32 k-points): 10 s (bands at 28 k-points) and 13 s (bands at 10 k-points) on 16 vCPUs (Intel Xeon)."]}}